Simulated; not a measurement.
{"formula": "InTi4N3", "space_group": "P6_3/mmc", "property": "vacancy", "of": {"defect": "In vacancy", "charge": 0}, "method": {"name": "r²SCAN supercell, relaxed in a fixed cell", "program": "dft", "known_error": "In 25 pure metals the vacancy's energy was 0.3 eV from the measured one on average and up to 1.1 eV off; no alloy or metallic compound was checked, and of magnetic compounds only two oxides, whose O vacancies were 0.3 and 0.9 eV too high."}, "notes": ["It is in a supercell of 144 atoms that repeats every 9.1 Å.", "In the compound the chemical potential of In is at most its element's, and wherever it is lower, the vacancy costs less by as much."], "structure": {"cell": {"a": 3.02, "c": 23.909}, "sites": [["In", "2c", "1/3", "2/3", 0.25], ["Ti", "4e", 0, 0, 0.1492], ["Ti", "4f", "1/3", "2/3", 0.0523], ["N", "2a", 0, 0, 0], ["N", "4f", "1/3", "2/3", 0.6026]], "relaxed_in": "r²SCAN", "starting_structure": "a calculated one, made by putting other elements into a structure from the Materials Project or the Crystallography Open Database and relaxing it with the learned potential PET-OMat"}, "values": {"formation_energy_with_its_atom_put_in_its_element_eV": 1.89, "the_same_with_no_atom_moved_eV": 2.22, "element_as": "tetragonal In (space group I4/mmm)", "change_of_net_moment_muB": 0.0}, "ground_state": {"method": "r²SCAN", "program": "dft", "energy_above_hull_meV_per_atom": 0, "magnetic_order": "none"}, "notes_on_the_results": {"notes": ["Relaxing moves the nearest atoms: 6 Ti by 0.01 Å outwards; 6 In by 0.11 Å inwards.", "A learned potential (PET-OMat) gave DFT its first guess, and found no other low minimum by pushing the atoms around this vacancy."]}, "run_times": {"this_property": ["Choice of a supercell: 2 s on 16 vCPUs (AMD EPYC).", "The learned potential PET-OMat, relaxations of a supercell with a vacancy (143 atoms, 1 defect position): 52 s on 16 vCPUs (Intel Xeon).", "r²SCAN relaxation in a fixed cell, 2 runs (18 k-points, 4 steps): 45 s (144 atoms) and 76 s (143 atoms) on 16 vCPUs.", "r²SCAN single point, 3 runs (143 atoms): from 4.0 min (18 k-points, spin-polarised) to 5.6 min (147 k-points) on 16 vCPUs (Intel Xeon), summing to 14 min.", "r²SCAN single point, 3 runs: from 6 s (16 atoms, 162 k-points) to 4.0 min (143 atoms, 18 k-points) on 4 vCPUs, summing to 4.7 min.", "Together these used 4.9 vCPU-hours.", "Its runs, timed or not, include those on the perfect crystal, but not any shared ones behind its element's energy."]}}